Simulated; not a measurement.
{"formula": "KGaF4", "space_group": "Pnma", "property": "refractive index and optical absorption", "method": {"name": "r²SCAN by independent particles, moved to HSE06's gap, without excitons, local fields, phonons or spin–orbit coupling", "program": "dft", "known_error": "In our tests on 54 crystals with direct gaps over 1.2 eV, it missed the refractive index measured below the gap by 3% on average, while Abbe numbers were about a quarter too high, and absorption near the edge was often only half the measured."}, "notes": ["The onsets rest on HSE06's gap, which is too narrow in such halides, and leave out excitons, which lower a real edge and so take back part of that error. In our tests on five, that gap lay from 1.5 eV under the measured edge of absorption to 0.3 above it.", "The remaining notes are on the crystal's structure and ground state.", "The gap of a halide in r²SCAN is typically 25 to 35% too narrow, by our tests."], "structure": {"cell": {"a": 12.185, "b": 7.47, "c": 7.631}, "sites": [["K", "4c", 0.0133, 0.25, 0.1244], ["K", "4c", 0.0289, 0.25, 0.6259], ["Ga", "8d", 0.248, 0.5009, 0.3751], ["F", "4c", 0.2811, 0.25, 0.3348], ["F", "4c", 0.2867, 0.25, 0.9158], ["F", "8d", 0.1003, 0.0432, 0.3641], ["F", "8d", 0.1046, 0.0462, 0.8865], ["F", "8d", 0.2448, 0.0451, 0.6251]], "relaxed_in": "r²SCAN", "starting_structure": "a measured one from the Crystallography Open Database"}, "values": {"refractive_index_at_long_wavelengths": 1.41, "electronic_permittivity": 1.99, "refractive_index_at_589_nm": 1.42, "refractive_index_at_589_nm_by_polarisation": {"along a": 1.42, "along b": 1.41, "along c": 1.41}, "birefringence_at_long_wavelengths": 0.008, "birefringence_at_589_nm": 0.009, "abbe_number": 100, "onset_of_direct_absorption_at_1_per_μm_eV": 8.34, "onset_above_band_gap_eV": 0.33, "onset_of_direct_absorption_at_10_per_μm_eV": 8.95, "direct_absorption_at_589_nm_per_μm": 0, "efficiency_of_an_ideal_solar_cell_0.5_μm_thick_by_direct_absorption_percent": 0.0}, "ground_state": {"method": "r²SCAN", "program": "dft", "energy_above_hull_meV_per_atom": 0, "magnetic_order": "none"}, "notes_on_the_results": {"notes": ["Every transition is moved up by 1.48 eV, which makes the least direct gap 8.02 eV, as in HSE06. That is also its band gap, to within 0.02 eV.", "The transition across r²SCAN's least direct gap, at Γ, is forbidden or nearly so: its Kane energy 2|p|²/m is under 0.01 eV. The first transition at that point whose mean Kane energy is 1 eV or more lies 0.23 eV higher.", "Direct absorption that is under 1 per μm, but can still matter in a thick piece, begins at the least direct gap of 8.02 eV.", "Some polarisation reaches 1 per μm at 8.26 eV, and at 8.63 eV all of them do, a spread of 0.37 eV. By axis, it is first reached at 8.63 eV along a, 8.26 eV along b and 8.39 eV along c."]}, "run_times": {"this_property": ["HSE06 single point with band energies (48 atoms, 8 k-points, bands at 4 k-points): 49 s on 16 vCPUs (Intel Xeon).", "r²SCAN single point with independent-particle optics (48 atoms, 24 k-points, 12-point k-mesh for the optics, 367 bands, k·p interpolation between the k-points): 36 s on 16 vCPUs (AMD EPYC).", "r²SCAN single point with independent-particle optics (48 atoms, 24 k-points, 1 k-point for the optics, 109 empty bands): 14 s on 16 vCPUs (AMD EPYC).", "Together these used 26 vCPU-minutes."]}}